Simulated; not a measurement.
{"formula": "BaPt6B3", "space_group": "P1", "property": "relaxed structure and formation energy", "method": {"name": "r²SCAN", "program": "our DFT code", "known_error": "On alloys and other crystals with few anions or none in our tests, it missed measured formation enthalpies by 0.05 eV per atom and volumes by 1.5% on average. Its competing phases and elements may have used any of our builds. Put on one zero, their energies agreed within 0.13 meV per atom in nine of ten, but about one magnetic run in fifty ended in another state."}, "notes": ["A learned potential took the relaxation's first steps, and DFT finished it. No distortion of lower symmetry was looked for, except any that an order of spins or orbitals brings, so the crystal may be unstable against one.", "The values with spin–orbit coupling rest on a further run, with no atom moved. All the others leave it out. In our tests on six compounds, our DFT code and VASP differed by 0.01 eV per atom on average in the coupling's effect on the formation energy.", "The hull is built from a list of measured and predicted phases of these elements, in the same method. Most of those were relaxed by a learned potential and then loosely by DFT, which in a few left the potential's cell as it was.", "In our tests the cohesive energies of 22 transition metals missed by 0.4 eV per atom on average, and a compound carries its elements' errors in proportion.", "The states at the Fermi level are averaged over about 0.1 eV.", "A label such as Pt1 counts that element's sites, in the structure's order.", "The formation energy is relative to bcc Ba, fcc Pt and α-rhombohedral B.", "Our list of phases has no other structure of this formula, so none was compared."], "values": {"formation_energy_eV_per_atom": -0.458, "energy_above_hull_meV_per_atom": 71, "cohesive_energy_eV_per_atom": 5.93, "band_gap_eV": 0.0, "states_at_fermi_level_per_eV_per_atom": 0.26, "unenhanced_sommerfeld_coefficient_mJ_per_K2_per_mol_of_atoms": 0.61, "density_g_per_cm3": 13.56, "volume_Å3_per_atom": 16.41, "magnetic_order": "none", "formation_energy_with_spin_orbit_eV_per_atom": -0.423, "band_gap_with_spin_orbit_eV": 0.0, "states_at_fermi_level_with_spin_orbit_per_eV_per_atom": 0.27, "dimensions_of_bonding": 3, "is_polar": true, "nearest_neighbours_Å": {"Pt–B": 2.06, "Ba–Pt": 3.01}, "neighbours": {"Ba": "10 Pt at 3.01 to 3.76 Å and 6 B at 3.37 to 3.64 Å [2 more B at 4.00 to 4.07 Å]", "Pt1": "3 B (1 at 2.18, 1 at 2.22 and 1 at 2.28 Å), 4 Pt at 2.67 to 2.81 Å and 2 Ba at 3.01 and 3.05 Å", "Pt2": "2 B at 2.07 and 2.19 Å (133° apart), 6 Pt at 2.68 to 3.33 Å and 3 Ba (1 at 3.21, 1 at 3.42 and 1 at 3.76 Å)", "Pt3": "3 B (1 at 2.12, 1 at 2.15 and 1 at 2.19 Å) and 5 Pt at 2.72 to 2.77 Å", "Pt4": "3 B (1 at 2.18, 1 at 2.21 and 1 at 2.27 Å), 5 Pt at 2.67 to 2.81 Å and 1 Ba at 3.12 Å", "Pt5": "2 B at 2.06 and 2.15 Å (134° apart), 6 Pt at 2.68 to 3.13 Å and 3 Ba (1 at 3.16, 1 at 3.59 and 1 at 3.65 Å)", "Pt6": "3 B (1 at 2.10, 1 at 2.12 and 1 at 2.17 Å), 7 Pt at 2.72 to 3.20 Å and 1 Ba at 3.18 Å", "B1": "6 Pt at 2.15 to 2.28 Å and 1 Ba at 3.37 Å", "B2": "5 Pt at 2.07 to 2.22 Å and 2 Ba at 3.49 and 3.57 Å", "B3": "5 Pt at 2.06 to 2.18 Å and 1 Ba at 3.49 Å"}, "lowest_mixture_of_other_formulas": [{"formula": "Ba2Pt9B6", "space_group": "R-3c", "share_of_atoms": 0.486, "formation_energy_eV_per_atom": -0.575, "structure_is_by_analogy": true}, {"formula": "BaPt6B2", "space_group": "P6/mmm", "share_of_atoms": 0.386, "formation_energy_eV_per_atom": -0.553, "structure_is_by_analogy": true}, {"formula": "Pt2B", "space_group": "Pnnm", "share_of_atoms": 0.129, "formation_energy_eV_per_atom": -0.285, "structure_is_by_analogy": true}], "energy_above_that_mixture_meV_per_atom": 71}, "structure": {"cell": {"a": 5.451, "b": 5.71, "c": 6.174, "alpha": 73.64, "beta": 63.64, "gamma": 77.05}, "sites": [["Ba", "1a", 0, 0, 0], ["Pt", "1a", 0.2008, 0.4881, 0.8848], ["Pt", "1a", 0.332, 0.9809, 0.4255], ["Pt", "1a", 0.4515, 0.4922, 0.3879], ["Pt", "1a", 0.6843, 0.5137, 0.885], ["Pt", "1a", 0.7259, 0.9819, 0.574], ["Pt", "1a", 0.9486, 0.4929, 0.3926], ["B", "1a", 0.055, 0.6956, 0.5818], ["B", "1a", 0.3392, 0.3198, 0.1881], ["B", "1a", 0.606, 0.3204, 0.6684]], "relaxed_in": "r²SCAN", "before_relaxation": {"source": "a calculated one from the Alexandria database", "space_group": "P1", "cell": {"a": 5.488, "b": 5.749, "c": 6.204, "alpha": 73.93, "beta": 63.96, "gamma": 77.83}, "sites": [["Ba", "1a", 0, 0, 0], ["Pt", "1a", 0.2144, 0.4902, 0.8775], ["Pt", "1a", 0.3372, 0.9843, 0.4233], ["Pt", "1a", 0.4633, 0.4946, 0.382], ["Pt", "1a", 0.6974, 0.5155, 0.8793], ["Pt", "1a", 0.7345, 0.9819, 0.5723], ["Pt", "1a", 0.9616, 0.4902, 0.388], ["B", "1a", 0.0662, 0.6971, 0.5765], ["B", "1a", 0.3501, 0.3215, 0.181], ["B", "1a", 0.6147, 0.3205, 0.6647]]}}, "notes_on_the_results": {"notes": ["No lower state came from starting with parallel spins."]}, "run_times": {"relaxation_and_ground_state": ["The learned potential PET-MAD, first guess at the structure, which DFT may not use (10 atoms): 11 s on 4 vCPUs (Intel Xeon).", "Our DFT code, r²SCAN single point (10 atoms, 64 k-points, spin-polarised): 16 s on 4 vCPUs (AMD EPYC).", "Our DFT code, r²SCAN single point, 4 runs (10 atoms): from 10 s (240 k-points, light settings) to 23 s (576 k-points) on 16 vCPUs (AMD EPYC), summing to 61 s.", "Our DFT code, r²SCAN relaxation (10 atoms, 252 k-points, 6 steps): 24 s on 16 vCPUs (AMD EPYC).", "Our DFT code, r²SCAN single point with band energies (10 atoms, 288 k-points, bands at 751 k-points): 43 s on 16 vCPUs (AMD EPYC).", "Our DFT code, r²SCAN single point with density of states (10 atoms, 140 k-points, 1,120-point k-mesh for the density of states): 17 s on 16 vCPUs (AMD EPYC).", "Our DFT code, r²SCAN+SOC single point with density of states (10 atoms, 140 k-points, 1,120-point k-mesh for the density of states): 94 s on 16 vCPUs (AMD EPYC).", "Together these used 66 vCPU-minutes."]}}